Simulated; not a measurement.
{"formula": "NdGa2", "space_group": "P6/mmm", "property": "orbital make-up of the electronic states", "method": {"name": "r²SCAN, with Löwdin's projections of the states", "program": "our DFT code", "known_error": "In our tests on 61 crystals, our DFT code and VASP agreed within 0.05 eV on a centre and 1 point on a share nine times in ten, but another choice of orbitals often changes a share by 10 to 60% of itself, and typically moves a centre by 0.1 eV, or by 0.3 for an early metal's d and 0.7 for a metal's p."}, "notes": ["Our DFT code projects the states on free atoms' orbitals, made orthogonal by Löwdin's method, and our own script averages over energy, so counts and shares are approximate.", "A shell's centre is the mean energy of the middle 80% of its filled states, over all its element's atoms, and its marks are the means around their 10% and 90% points. Its count includes its share of the bonds, so a formally empty shell has one too.", "Energies are from the Fermi level, and states are counted down to −17 eV. A shell may have gaps between its marks, so its centre is a mean and needn't be a level. Weight in a distant band can pull a mark far out, and the centre too.", "Densities of states are of both spins, and are converged to about 5%, except beside narrow peaks and in dips. Those at the Fermi level are averaged over about 0.1 eV, so beside a steep edge they take in its tail.", "The rest of the states lies in shells that aren't named, such as most elements' outer s, or in no orbital, as between the atoms. Most metals' empty p shells aren't projected on, so their neighbours' counts and shares take in part of that weight.", "The d shell of Nd is wide enough to take in part of the neighbours' states, so its weight in the filled states and at the Fermi level can be too high.", "The remaining notes are on the crystal's structure and ground state.", "Nd is calculated as trivalent, with its 4f electrons held in the core, so their moment and levels are left out. Its PAW file is pslibrary's, regenerated with an added f projector that was set by agreement with VASP."], "values": {"filled_shells": {"Nd 5d": {"electrons_per_atom": 2.0, "centre_eV": -1.78, "lower_mark_eV": -6.6, "upper_mark_eV": -0.3}, "Ga 4s": {"electrons_per_atom": 1.0, "centre_eV": -6.9, "lower_mark_eV": -9.0, "upper_mark_eV": -3.4}, "Ga 4p": {"electrons_per_atom": 2.3, "centre_eV": -2.47, "lower_mark_eV": -6.9, "upper_mark_eV": -0.7}}, "states_at_the_fermi_level_per_eV_per_atom": 0.4, "mean_states_per_eV_per_atom_in_ranges_from_the_fermi_level": {"−1.5 to 0 eV": 0.68, "−0.3 to 0 eV": 0.4, "0 to 0.3 eV": 0.39, "0 to 1.5 eV": 0.24}, "shares_at_the_fermi_level_percent": {"Nd 5d": 66, "Ga 4p": 30, "Ga 4s": 1, "the rest": 3}, "states_at_the_fermi_level_per_eV_per_atom_of_its_element": {"Nd 5d": 0.79, "Ga 4s": 0.009, "Ga 4p": 0.18}}, "structure": {"cell": {"a": 4.242, "c": 4.323}, "sites": [["Nd", "1a", 0, 0, 0], ["Ga", "2d", "1/3", "2/3", 0.5]], "relaxed_in": "r²SCAN", "starting_structure": "a measured one from the Crystallography Open Database"}, "ground_state": {"method": "r²SCAN", "program": "our DFT code", "energy_above_hull_meV_per_atom": 0, "magnetic_order_without_4f_moments": "none"}, "notes_on_the_results": {"notes": ["Within 1.5 eV of the Fermi level the density of states, per eV and atom and averaged over about 0.1 eV, is highest (1.25) at −0.85 eV. It stays above half of that from −1.28 to −0.58 eV. Within 1.5 eV of the Fermi level it is lowest (0.079) at +1.30 eV."]}, "run_times": {"this_property": ["Our DFT code, r²SCAN single point with density of states (3 atoms, 800 k-points, 4,860-point k-mesh for the density of states): 11 s on 4 vCPUs (AMD EPYC)."]}}